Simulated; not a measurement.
{"formula": "LiZn(CO3)(OH)", "space_group": "Pmn2_1", "property": "dielectric response", "method": {"name": "r²SCAN perturbation theory, at 0 K", "program": "dft"}, "notes": ["Harmonic stretches of bonds to H lie several per cent above the real ones.", "Any group that turns in the real crystal, and would add to the static permittivity, is held here in one orientation.", "The indices and the reflectance, at normal incidence, hold well below the gap and above the vibrations, and the polarisability is by Clausius and Mossotti's relation. A single permittivity is a mean over directions, and the single index and the reflectance follow from the mean electronic permittivity. The principal indices are listed lowest first, and the birefringence is their spread.", "Tensors have x along a and y in the plane of a and b, and a Born tensor is that of the atom at its site's listed position, with a row for each direction of the field. An element's sites are numbered in the structure's order.", "The listed frequencies are harmonic, at Γ and transverse, with each degenerate set given once. Stability away from Γ wasn't calculated.", "The static permittivity is for a cell that keeps its shape, so it leaves out any part from a piezoelectric strain.", "The remaining notes are on the crystal's structure and ground state.", "The gap in r²SCAN is typically 20 to 30% too narrow, by our tests."], "structure": {"cell": {"a": 3.305, "b": 5.292, "c": 9.531}, "sites": [["Li", "2a", 0, 0.1668, 0], ["Zn", "2a", 0, 0.4295, 0.338], ["H", "2a", 0, 0.6283, 0.029], ["C", "2a", 0, 0.9413, 0.2715], ["O", "2a", 0, 0.1485, 0.1996], ["O", "2a", 0, 0.5258, 0.9436], ["O", "2a", 0, 0.728, 0.2079], ["O", "2a", 0, 0.9549, 0.4061]], "relaxed_in": "r²SCAN", "starting_structure": "a calculated one from the Open Quantum Materials Database"}, "values": {"static_permittivity": 5.85, "electronic_permittivity": 2.5, "ionic_permittivity": 3.35, "refractive_index": 1.58, "principal_refractive_indices": [1.506, 1.577, 1.66], "birefringence": 0.154, "reflectance_below_the_gap": 0.051, "electronic_polarisability_Å3_per_formula_unit": 6.64, "static_permittivity_tensor": [[5.16, 0, 0], [0, 7.74, 0], [0, 0, 4.65]], "electronic_permittivity_tensor": [[2.27, 0, 0], [0, 2.75, 0], [0, 0, 2.49]], "born_charges_e": [{"site": "Li", "mean": 1.06, "tensor": [[0.98, 0, 0], [0, 0.99, -0.1], [0, 0.01, 1.21]]}, {"site": "Zn", "mean": 2.03, "tensor": [[2.06, 0, 0], [0, 2.48, -0.06], [0, 0.02, 1.53]]}, {"site": "H", "mean": 0.6, "tensor": [[0.24, 0, 0], [0, 0.46, 0.27], [0, 0.32, 1.1]]}, {"site": "C", "mean": 1.97, "tensor": [[0.41, 0, 0], [0, 3.22, 0.04], [0, 0.15, 2.28]]}, {"site": "O1", "mean": -1.39, "tensor": [[-0.62, 0, 0], [0, -2.22, 0.46], [0, 0.28, -1.33]]}, {"site": "O2", "mean": -1.45, "tensor": [[-1.65, 0, 0], [0, -1.28, -0.09], [0, -0.13, -1.43]]}, {"site": "O3", "mean": -1.45, "tensor": [[-0.57, 0, 0], [0, -2.37, -0.49], [0, -0.43, -1.41]]}, {"site": "O4", "mean": -1.36, "tensor": [[-0.85, 0, 0], [0, -1.29, -0.06], [0, -0.04, -1.94]]}], "infrared_active_frequencies_cm-1": [55, 105, 126, 127, 144, 155, 156, 216, 241, 260, 293, 356, 359, 370, 393, 402, 440, 448, 474, 508, 524, 719, 722, 763, 765, 834, 905, 931, 1003, 1091, 1094, 1458, 1466, 1501, 1554, 3463, 3504], "permittivity_that_each_adds": [0.09, 0.54, 0.01, 0.37, 0.0, 0.0, 0.59, 0.24, 0.05, 0.0, 0.04, 0.01, 0.18, 0.22, 0.24, 0.0, 0.01, 0.03, 0.15, 0.22, 0.01, 0.0, 0.0, 0.0, 0.0, 0.02, 0.06, 0.01, 0.02, 0.0, 0.0, 0.02, 0.14, 0.05, 0.0, 0.02, 0.0], "other_optical_frequencies_cm-1": [34, 100, 127, 146, 373, 474, 833, 1003], "highest_polar_longitudinal_frequency_cm-1": 3512}, "ground_state": {"method": "r²SCAN", "program": "dft", "energy_above_hull_meV_per_atom": 0, "magnetic_order": "none"}, "notes_on_the_results": {"notes": ["Of the 3.35 that the ions add to the mean permittivity, 0.59 comes from the vibration at 156 cm⁻¹ (kinetic energy 52% O and 42% Zn), 0.54 from that at 105 cm⁻¹ (66% O and 27% Zn) and 0.37 from that at 127 cm⁻¹ (70% Zn and 26% O). The polar vibrations' mean frequency, weighted by what each adds and taken over inverse squares, is 172 cm⁻¹. That leaves out those under 105 cm⁻¹, which together add only 0.09.", "The lowest optical vibration's kinetic energy is 57% Zn and 33% O, and the highest one's 94% H."], "on_the_method": {"known_error": "In our tests against measurements, in r²SCAN, electronic permittivities of main-group and closed-shell compounds were typically 4% too high (65 crystals), and static ones under 20 were 4% off (85, mostly measured at room temperature), but no tested crystal was molecular or hydrogen-bonded."}}, "run_times": {"this_property": ["r²SCAN DFPT Γ-point phonons, permittivity and Born charges with their ground state (16 atoms, 60 k-points, further k-points of its own for the field's response): 35 s on 16 vCPUs (AMD EPYC)."]}}